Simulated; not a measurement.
{"formula": "ZnBeTe2", "space_group": "Cm", "property": "band gap", "method": {"name": "HSE06, without phonons or spin–orbit coupling, but for the values that name the coupling", "program": "dft", "known_error": "In our tests on 150 semiconductors to which it gave 1 to 4 eV, HSE06 missed the measured gap by 0.3 eV on average, and was up to about 1 eV too narrow in ionic ones."}, "notes": ["HSE06's band edges were sought on its k-mesh, at points where the ground state's bands lie at or near their edges, and where its own levels pointed to a narrower gap. So a place that symmetry doesn't fix is usually taken from those bands, and is only rough.", "The change that spin–orbit coupling makes to the gap is from HSE06 made self-consistent with it.", "In our tests on 16 gaps under 4 eV, HSE06 with the coupling was 0.2 eV narrower than measured on average, and it can be 1 eV narrower in an ionic crystal.", "Coordinates of k are in the reciprocal axes of the conventional cell."], "structure": {"cell": {"a": 15.374, "b": 4.125, "c": 7.168, "beta": 117.48}, "sites": [["Zn", "2a", 0, 0, 0], ["Zn", "2a", 0.2434, 0, 0.9112], ["Be", "2a", 0.4943, 0, 0.4907], ["Be", "2a", 0.7498, 0, 0.418], ["Te", "2a", 0.0524, 0, 0.7021], ["Te", "2a", 0.3114, 0, 0.3216], ["Te", "2a", 0.568, 0, 0.2485], ["Te", "2a", 0.8093, 0, 0.7967]], "relaxed_in": "r²SCAN+rVV10", "starting_structure": "a calculated one from the Alexandria database"}, "values": {"band_gap_eV": 2.59, "gap_type": "indirect", "valence_top_at": "Γ", "conduction_bottom_at": "near k = (0.66, 0.49, −0.5)", "least_direct_gap_eV": 2.68, "least_direct_gap_at": "near k = (0.15, 0, −0.02)", "band_gap_with_spin_orbit_eV": 2.29, "least_direct_gap_with_spin_orbit_eV": 2.41}, "ground_state": {"method": "r²SCAN+rVV10", "program": "dft", "energy_above_hull_meV_per_atom": 27, "band_gap_eV": 2.11, "band_gap_with_spin_orbit_eV": 1.85, "magnetic_order": "none"}, "run_times": {"this_property": ["HSE06 single point with band energies, 2 runs (8 atoms): 17 s (30 k-points, bands at 3 k-points) and 19 s (48 k-points, bands at 5 k-points) on 16 vCPUs (AMD EPYC).", "HSE06+SOC single point with band energies (8 atoms, 30 k-points, bands at 3 k-points): 2.0 min on 16 vCPUs (Intel Xeon).", "Together these used 42 vCPU-minutes."]}}